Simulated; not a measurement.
{"subject": "InGaZnO₄ with Se on 1.56% of the O sites (7.7×10²⁰ cm⁻³)", "series": ["Dopants on 1.56% of the O sites of InGaZnO₄ (7.7×10²⁰ cm⁻³)", "Se on O in InGaZnO₄"], "host": {"name": "InGaZnO₄", "space_group": "R3m", "conventional_vectors_ang": {"a": [-1.655, 2.867, 0.0], "b": [3.311, 0.0, 0.0], "c": [0.0, 0.0, -25.765]}, "about": "Its lattice was relaxed beforehand in our DFT code, with r²SCAN. It's a crystal with its Ga and Zn in separate layers. Real IGZO has those mixed, and in transistors is mostly amorphous.", "conduction_edge_at": "Γ", "valence_edge_at": "0.33 of the way from Γ to Z"}, "cell": {"about": "One neutral dopant in a periodic cell with the undoped lattice, so the dopants form an ordered array, all of them substitutional, with no pairs, clusters or compensating defects. It doesn't show whether so much can be dissolved, or how much of it would be active in a real sample. In particular, one neutral dopant can't form a negative DX centre by taking another's electron.", "formula": "Zn16In16Ga16O63Se", "nearest_dopants_apart_ang": 11.5, "vectors_ang": [[-6.621, 3.823, 8.588], [6.621, 3.823, 8.588], [0.0, 7.646, -8.588]]}, "structure": {"method": "r²SCAN in VASP 6.6.1 (our patched build), on a k-mesh of 3×3×3, through Γ, with our own optimiser. PBEsol first relaxed 14 starts with no symmetry in a cell of 63 atoms: the dopant on each of the 4 distinct sites, and on the best one or two, with its neighbours moved out or in, with a bond broken in either of two ways, and shaken. r²SCAN then relaxed the lowest few there, each with the symmetry that it nearly had, and the best once more with no symmetry and a bond stretched. The lowest, and up to three others that might be lower at this concentration, were then relaxed in this cell. A form with less symmetry is taken only if it's lower by about 0.03 eV. In r²SCAN, a dopant whose valence differs from the replaced atom's began with a moment, and unless one is given lost it, or was lower without it. A hybrid's own relaxation, which wasn't run, might trap a carrier that this leaves free.", "site": "O 3a, beside 1 Ga and 3 Zn", "point_group": "3m", "keeps_the_site's_symmetry": true, "dopant's_move_ang": 0.25, "bonds_ang": ["Zn 2.328", "Zn 2.328", "Zn 2.328", "Ga 2.376"], "the_replaced_atom's_bonds_ang": ["Ga 1.971", "Zn 1.993", "Zn 1.993", "Zn 1.993"], "atoms_near_the_dopant_ang": ["Se 0.000 0.000 0.000", "Zn -1.977 1.141 -0.455", "Zn 0.000 -2.283 -0.455", "Zn 1.977 1.141 -0.455", "Ga 0.000 0.000 2.376", "O -1.687 0.974 2.307", "O 0.000 -1.948 2.307", "O 1.687 0.974 2.307", "O -1.735 1.002 -2.382", "O 0.000 -2.003 -2.382", "O 1.735 1.002 -2.382", "In 0.000 0.000 -3.300", "O 1.708 2.933 0.259", "O -1.686 -2.946 0.259", "O -1.708 2.933 0.259", "O -3.394 0.013 0.259", "O 1.686 -2.946 0.259", "O 3.394 0.013 0.259", "Zn -3.288 -1.898 -0.320", "Zn 0.000 3.796 -0.320", "Zn 3.288 -1.898 -0.321", "Ga 1.663 2.867 2.230", "Ga -1.652 -2.874 2.230", "Ga -1.663 2.867 2.230", "Ga -3.315 0.007 2.230", "Ga 1.651 -2.874 2.230", "Ga 3.315 0.007 2.230"], "other_forms": [{"energy_over_it_eV": 0.27, "site": "O 3a, beside 1 Zn and 3 In", "point_group": "3m", "keeps_the_site's_symmetry": true, "dopant's_move_ang": 0.26, "bonds_ang": ["Zn 2.246", "In 2.518", "In 2.518", "In 2.518"]}], "notes": ["Another site or form lies close, and the other methods might prefer it."]}, "lattice_strain": {"method": "r²SCAN in VASP 6.6.1 (our patched build): the doped cell's stress, less the undoped cell's and corrected for the plane waves' cutoff and the forces left on its atoms, over the host's stiffness. This is the strain that would free the cell, to first order, averaged over the dopant's orientations. It includes the free carriers' own effect. The bands below are at the undoped lattice, and the gap's further change is the undoped host's under this strain, in r²SCAN.", "known_error": "Against measured lattices, for 17 dopants in Si, Ge, diamond, GaAs, GaSb and two oxides, the median error in the strain over the dopants' density was 0.25 Å³, or 9%, with every sign right, which passed our check. In those oxides, Nb's in SrTiO₃ was 1% too large, and Sn's in In₂O₃ 37% too small. It has no layered host.", "mean_linear_strain_percent": 0.389, "by_axis_percent": {"across c": 0.251, "along c": 0.665}, "linear_strain_over_the_dopants'_density_ang3": 5.07, "gap's_further_change_eV": -0.052}, "bands": {"method": "Each method is a self-consistent run in VASP 6.6.1 (our patched build) on the structure above, with a Gaussian smearing of 0.08 eV and no spin–orbit coupling. Our own script unfolds its orbitals by projecting them on the host's Bloch states. A doped cell's band edge is where most of the weight of the host's edge state has gone, so the dopant's own states may lie in the gap beyond it. Where the dopant splits degenerate states, an edge or valley is the mean of those that fold onto one k-point of the cell. Changes are from the same cell with no dopant, and an edge's own shift is against the mean potential at the cores of the host's atoms beyond the dopant's neighbours. A share on an atom is that of the weight within all the atoms' spheres. Carriers count as free where over half of their orbital (or 35%, if that gives a whole number of them) lies on the host's few states nearest the edge, or nearly all on its nearest dozen, and the edge itself holds some. Two filled orbitals that share one such state evenly count as one. The plane waves reach 430 eV, with the PAW files Ga_d_GW, In_d_GW, O_GW, Se_GW and Zn_GW. The array folds host states near the conduction edge onto each other, and the dopant's self-consistent potential mixes them. The scattering potential is the root-mean-square matrix element between those that first become nearly level, about 1.09 eV from the edge and 0.60 Å⁻¹ apart, times the cell's volume. Where a second band is nearly level at the same wavevector, the mean includes the element with it too, which may be zero by symmetry. In the Born approximation the rate of scattering between them goes as its square. It isn't a mobility, and says nothing of scattering between other states. It's left out where the dopant mixes them strongly with further levels. Levels are from the doped cell's valence edge, and their ranges are over the k-points that were run. The dopant's own are the states with over a quarter of their weight on it, within the energies that were looked at. For these levels, an edge that isn't well defined is taken as the undoped cell's, aligned by the potential at the cores, or, in a cell with no free carriers or partly filled band, as its lowest empty level, if that is higher.", "known_error": "For 11 isovalent dopants in tetrahedral hosts and In₂O₃, HSE06's change of gap, with the lattice free, always had the measured sign, and a median error of 0.02 eV, or 18% (15 to 34% in the meta-GGAs). It missed our check on the differences between one host's dopants. In our tests on F in ZnO and Al in Si, a cutoff of 620 eV with finer grids moved the meta-GGAs' change of gap, Fermi level and mass by at most 1%. For Al in 54 atoms of Si, a finer k-mesh moved HSE06's by 3%, 1% and under 1%. The array's shape matters. For 147 dopants in two shapes of cell, scaled to one concentration, r²SCAN's change of gap differed by a median of 0.012 eV (28% of it), and for one in ten by over 0.04 eV, or more than its own size. ", "r²SCAN, a meta-GGA": {"k_mesh": "3×3×3, through Γ", "spin": "It was run without spin.", "outcome": "It gives no free carriers.", "undoped_gap_eV": 1.746, "conduction_edge": {"shift_eV": 0.05, "weight_kept_percent": 98, "on_the_dopant_percent": 0.7}, "valence_edge": {"note": "It isn't well defined, since the dopant spreads its weight over levels that lie well apart.", "split_between": [{"shift_eV": -0.137, "weight_percent": 63}, {"shift_eV": 0.439, "weight_percent": 26}]}, "gap_between_the_cell's_filled_and_empty_bands_at_the_k_points_run_eV": 1.355, "conduction_band_at_the_level_that_one_electron_for_each_dopant_would_reach": {"slope_over_the_undoped_band's": 1.02, "with_only_the_seven_nearest_put_down_to_the_array": 1.02, "with_the_array's_own_slowing": 1.01, "weight_kept_percent": 97, "on_the_dopant_percent": 1.3, "mostly_in_its_shell": "p", "on_the_replaced_atom_when_undoped_percent": 0.7}, "scattering_potential_for_electrons_eV_ang3": 8.0, "impurity_bands_in_the_gap": [{"mean_eV": 0.33, "range_eV": [0.18, 0.44], "filled_percent": 100, "on_the_dopant_percent": 32, "on_its_neighbours_percent": 17, "can_hold_electrons": 6}], "dopant's_own_levels": [{"shell": "p", "lies": "in the gap", "mean_eV": 0.33, "range_eV": [0.19, 0.44], "filled_percent": 100, "on_the_dopant_percent": 32}], "energies_looked_at_eV": [-1.3, 5.3]}, "TASK, a meta-GGA made for band gaps": {"k_mesh": "3×3×3, through Γ", "spin": "It was run without spin.", "outcome": "It gives no free carriers.", "undoped_gap_eV": 2.672, "conduction_edge": {"shift_eV": 0.039, "weight_kept_percent": 98, "on_the_dopant_percent": 0.7}, "valence_edge": {"note": "It isn't well defined, since the dopant spreads its weight over levels that lie well apart.", "split_between": [{"shift_eV": -0.148, "weight_percent": 61}, {"shift_eV": 0.426, "weight_percent": 28}]}, "gap_between_the_cell's_filled_and_empty_bands_at_the_k_points_run_eV": 2.284, "conduction_band_at_the_level_that_one_electron_for_each_dopant_would_reach": {"slope_over_the_undoped_band's": 1.03, "with_only_the_seven_nearest_put_down_to_the_array": 1.02, "with_the_array's_own_slowing": 1.02, "weight_kept_percent": 97, "on_the_dopant_percent": 1.1, "mostly_in_its_shell": "p", "on_the_replaced_atom_when_undoped_percent": 0.7}, "scattering_potential_for_electrons_eV_ang3": 13.0, "impurity_bands_in_the_gap": [{"mean_eV": 0.31, "range_eV": [0.14, 0.43], "filled_percent": 100, "on_the_dopant_percent": 32, "on_its_neighbours_percent": 18, "can_hold_electrons": 6}], "dopant's_own_levels": [{"shell": "p", "lies": "in the gap", "mean_eV": 0.31, "range_eV": [0.14, 0.43], "filled_percent": 100, "on_the_dopant_percent": 32}], "energies_looked_at_eV": [-1.3, 6.2]}, "LAK, a meta-GGA made for gaps and bonding": {"k_mesh": "3×3×3, through Γ", "spin": "It was run without spin.", "outcome": "It gives no free carriers.", "undoped_gap_eV": 1.978, "conduction_edge": {"shift_eV": 0.058, "weight_kept_percent": 98, "on_the_dopant_percent": 0.7}, "valence_edge": {"note": "It isn't well defined, since the dopant spreads its weight over levels that lie well apart.", "split_between": [{"shift_eV": -0.143, "weight_percent": 62}, {"shift_eV": 0.415, "weight_percent": 27}]}, "gap_between_the_cell's_filled_and_empty_bands_at_the_k_points_run_eV": 1.619, "conduction_band_at_the_level_that_one_electron_for_each_dopant_would_reach": {"slope_over_the_undoped_band's": 1.02, "with_only_the_seven_nearest_put_down_to_the_array": 1.02, "with_the_array's_own_slowing": 1.01, "weight_kept_percent": 97, "on_the_dopant_percent": 1.2, "mostly_in_its_shell": "p", "on_the_replaced_atom_when_undoped_percent": 0.7}, "scattering_potential_for_electrons_eV_ang3": 13.0, "impurity_bands_in_the_gap": [{"mean_eV": 0.3, "range_eV": [0.14, 0.42], "filled_percent": 100, "on_the_dopant_percent": 32, "on_its_neighbours_percent": 17, "can_hold_electrons": 6}], "dopant's_own_levels": [{"shell": "p", "lies": "in the gap", "mean_eV": 0.3, "range_eV": [0.14, 0.42], "filled_percent": 100, "on_the_dopant_percent": 32}], "energies_looked_at_eV": [-1.3, 5.5]}, "no_result": {"HSE06": "It wasn't run in this cell."}, "agreement": "The methods agree on the number of free carriers."}, "run_times": ["PBEsol relaxation of a doped cell in VASP, 14 runs (63 atoms): 161 to 497 s each on 8 vCPUs (AMD EPYC, Intel Xeon).", "r²SCAN relaxation of a doped cell in VASP, 5 runs (63 to 112 atoms): 2,218 to 5,493 s each on 32 vCPUs (AMD EPYC, Intel Xeon).", "r²SCAN bands of the doped cell in VASP (112 atoms): 1,321 s on 32 vCPUs (AMD EPYC).", "r²SCAN bands of the undoped cell in VASP (112 atoms): 1,329 s on 32 vCPUs (Intel Xeon).", "TASK bands of the doped cell in VASP (112 atoms): 3,148 s on 32 vCPUs (AMD EPYC).", "TASK bands of the undoped cell in VASP (112 atoms): 3,031 s on 32 vCPUs (AMD EPYC).", "LAK bands of the doped cell in VASP (112 atoms): 1,517 s on 32 vCPUs (AMD EPYC).", "LAK bands of the undoped cell in VASP (112 atoms): 1,080 s on 32 vCPUs (Intel Xeon).", "r²SCAN stress of the doped cell in VASP (112 atoms): 1,906 s on 32 vCPUs (AMD EPYC).", "r²SCAN stress of the undoped cell in VASP (112 atoms): 1,818 s on 32 vCPUs (AMD EPYC)."]}